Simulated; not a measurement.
{"formula": "TlGeSbO6", "space_group": "P-31c", "property": "Bader charges", "method": {"name": "r²SCAN, with Bader's analysis of the density", "program": "our DFT code", "known_error": "In our tests on over 100 crystals, our DFT code's and VASP's mean charges of an element differed by 0.01 e in the median, and by about 0.3 e at most, in perchlorates, where our DFT code's match a calculation with all the electrons."}, "notes": ["A Bader charge is not an oxidation state: in a salt it's usually smaller, and in an alloy it also counts how the atoms share the space.", "Our own script averages the atoms' charges, and gives any maximum of the density on a bond between two like atoms of a non-metal or metalloid to those atoms.", "The values leave out spin–orbit coupling.", "The remaining notes are on the crystal's structure and ground state.", "The gap in r²SCAN is typically 20 to 30% too narrow, by our tests."], "values": {"mean_charges_e": {"Tl": 1.78, "Ge": 2.54, "Sb": 3.07, "O": -1.23}, "mean_basin_volumes_Å3": {"Tl": 15.6, "Ge": 6.1, "Sb": 8.9, "O": 12.8}}, "structure": {"cell": {"a": 5.116, "c": 9.456}, "sites": [["Tl", "2b", 0, 0, 0], ["Ge", "2c", "1/3", "2/3", 0.25], ["Sb", "2d", "2/3", "1/3", 0.25], ["O", "12i", 0.0125, 0.3725, 0.1385]], "relaxed_in": "r²SCAN", "starting_structure": "a calculated one from the Alexandria database"}, "ground_state": {"method": "r²SCAN", "program": "our DFT code", "energy_above_hull_meV_per_atom": 0, "magnetic_order": "none"}, "run_times": {"this_property": ["Our DFT code, r²SCAN single point with Bader charges (18 atoms, 256 k-points): 40 s on 4 vCPUs (Intel Xeon)."]}}